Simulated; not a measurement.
{"formula": "C10H12ClNO3", "space_group": "P2_1", "property": "spin–orbit splittings at the band edges", "method": {"name": "r²SCAN with spin–orbit coupling", "program": "dft", "known_error": "In our tests on 11 semiconductors with no atom heavier than tellurium, r²SCAN's split-off energies were typically 5% under the measured ones (in Carrier and Wei, arXiv:cond-mat/0403409), while its gaps are usually too narrow, and its spin splittings have had only one test against measurement (Sakano et al., arXiv:1205.3005)."}, "notes": ["The bands, and so the gap, were made self-consistent with spin–orbit coupling, with no atom moved.", "Coordinates of k are in the reciprocal axes of the conventional cell.", "The remaining notes are on the crystal's structure and ground state.", "In a crystal of molecules, the gap in r²SCAN+rVV10 was typically 35 to 45% narrower than by G₀W₀ in our tests."], "values": {"r²SCAN_gap_without_the_coupling_eV": 3.67, "r²SCAN_gap_with_the_coupling_eV": 3.67, "valence_top_at": "near k = (0.25, 0, 0.08)", "conduction_bottom_at": "zone-boundary point k = (0, 0, 0.5)", "valence_spin_splitting_meV": 1, "conduction_spin_splitting_meV": 0, "conduction_spin_splitting_coefficient_α_eV_Å": "under 0.05"}, "structure": {"cell": {"a": 7.098, "b": 7.343, "c": 9.437, "beta": 95.55}, "sites": [["C", "2a", 0.0717, 0, 0.3965], ["C", "2a", 0.1083, 0.6723, 0.8102], ["C", "2a", 0.1177, 0.5506, 0.6784], ["C", "2a", 0.1183, 0.0437, 0.5386], ["C", "2a", 0.1427, 0.5388, 0.9351], ["C", "2a", 0.2072, 0.9081, 0.3255], ["C", "2a", 0.2814, 0.4063, 0.8763], ["C", "2a", 0.2883, 0.2207, 0.945], ["C", "2a", 0.3825, 0.8688, 0.396], ["C", "2a", 0.4134, 0.9228, 0.5375], ["H", "2a", 0.025, 0.2466, 0.1904], ["H", "2a", 0.0125, 0.4635, 0.9499], ["H", "2a", 0.0188, 0.1134, 0.6001], ["H", "2a", 0.1451, 0.1634, 0.9337], ["H", "2a", 0.1763, 0.8636, 0.2161], ["H", "2a", 0.2037, 0.6137, 0.6012], ["H", "2a", 0.2235, 0.7717, 0.8183], ["H", "2a", 0.3429, 0.6199, 0.0806], ["H", "2a", 0.3361, 0.235, 0.0582], ["H", "2a", 0.3637, 0.0708, 0.786], ["H", "2a", 0.4244, 0.4665, 0.8843], ["H", "2a", 0.493, 0.8009, 0.3449], ["O", "2a", 0.2036, 0.6203, 0.0663], ["O", "2a", 0.2104, 0.3847, 0.7305], ["O", "2a", 0.416, 0.101, 0.8845], ["N", "2a", 0.2873, 0.0058, 0.6084], ["Cl", "2a", 0.3687, 0.3785, 0.3678]], "relaxed_in": "r²SCAN+rVV10", "starting_structure": "a measured one from the Crystallography Open Database"}, "ground_state": {"method": "r²SCAN+rVV10", "program": "dft", "energy_above_hull_meV_per_atom": 264, "magnetic_order": "none"}, "notes_on_the_results": {"notes": ["Without the coupling, neither edge is a threefold level that lies clear of the other bands, so no split-off energy is given.", "Spins at the valence edge: the band's two branches lie within 1 meV of each other. The edge is a valley away from the k-points at which time reversal makes them meet, so it has no linear coefficient.", "Spins at the conduction edge: the band's two branches lie within 1 meV of each other. Near the zone-boundary point k = (0, 0, 0.5) they have no splitting that is linear in k, or one with a coefficient under 0.05 eV Å."]}, "run_times": {"this_property": ["r²SCAN single point, 2 runs (54 atoms): 7 s (24 k-points) and 11 s (90 k-points) on 16 vCPUs (AMD EPYC).", "r²SCAN single point with band energies, 2 runs (54 atoms, 24 k-points): 12 s (bands at 15 k-points) and 29 s (bands at 71 k-points) on 16 vCPUs (AMD EPYC).", "r²SCAN+SOC single point with band energies (54 atoms, 24 k-points, with a search for the band edges over many further k-points): 2.8 min on 16 vCPUs (Intel Xeon).", "Together these used 61 vCPU-minutes."]}}